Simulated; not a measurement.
{"formula": "Li3VSe2S2", "space_group": "Cmm2", "property": "refractive index and optical absorption", "method": {"name": "r²SCAN+rVV10 by independent particles, moved to HSE06's gap, without excitons, local fields, phonons or spin–orbit coupling", "program": "dft", "known_error": "In our tests on 54 crystals with direct gaps over 1.2 eV, it missed the refractive index measured below the gap by 3% on average, while Abbe numbers were about a quarter too high, and absorption near the edge was often only half the measured."}, "notes": ["The onsets share the error of HSE06's gap. We have no test on such crystals, and in our tests on other compounds of early transition metals HSE06 was usually wider than the measured gap, mostly an edge of absorption, by 0.4 to 1.0 eV.", "Coordinates of k are in the reciprocal axes of the conventional cell.", "The remaining notes are on the crystal's structure and ground state.", "The gap in r²SCAN+rVV10 is typically 20 to 30% too narrow, by our tests."], "values": {"refractive_index_at_long_wavelengths": 2.09, "electronic_permittivity": 4.35, "refractive_index_at_589_nm": 2.26, "refractive_index_at_589_nm_by_polarisation": {"along a": 2.34, "along b": 2.18, "along c": 2.25}, "birefringence_at_long_wavelengths": 0.092, "birefringence_at_589_nm": 0.152, "abbe_number": 6.9, "onset_of_direct_absorption_at_1_per_μm_eV": 3.08, "onset_above_band_gap_eV": 0.45, "onset_of_direct_absorption_at_10_per_μm_eV": 3.16, "direct_absorption_at_589_nm_per_μm": 0, "efficiency_of_an_ideal_solar_cell_0.5_μm_thick_by_direct_absorption_percent": 3.2}, "structure": {"cell": {"a": 8.171, "b": 8.722, "c": 5.976}, "sites": [["Li", "2a", 0, 0, 0], ["Li", "4c", 0.25, 0.25, 0.4859], ["V", "2a", 0, 0, 0.4919], ["Se", "4d", 0.229, 0, 0.7103], ["S", "4e", 0, 0.2003, 0.2827]], "relaxed_in": "r²SCAN+rVV10", "starting_structure": "a calculated one from the Open Quantum Materials Database"}, "ground_state": {"method": "r²SCAN+rVV10", "program": "dft", "energy_above_hull_meV_per_atom": 75, "magnetic_order": "none"}, "notes_on_the_results": {"notes": ["Every transition is moved up by 0.80 eV, which makes the least direct gap 2.93 eV, as in HSE06. The band gap in HSE06 is 2.63 eV, and without phonons nothing is absorbed between the two.", "The transition across r²SCAN+rVV10's least direct gap, at the zone-boundary point k = (0, 1, 0), is forbidden or nearly so: its Kane energy 2|p|²/m is under 0.01 eV. The first transition at that point whose mean Kane energy is 1 eV or more lies 2.96 eV higher.", "Some polarisation reaches 1 per μm at 3.06 eV, and at 3.16 eV all of them do, a spread of 0.10 eV. By axis, it is first reached at 3.06 eV along a, 3.12 eV along b and 3.16 eV along c.", "Up to 10 eV, the mean ε₂, smoothed by 0.1 eV, has 5 peaks, of which the lowest in energy and the most prominent are 6.3 at 3.3 eV, 4.9 at 4.2 eV, 5.0 at 5.2 eV and 5.6 at 6.4 eV.", "Sunlight (AM1.5G) offers 4.7 mA/cm² above the band gap of 2.63 eV, of which a film 500 nm thick on a mirror, with no reflection at its front, absorbs 1.5 by direct transitions. With only the radiative loss of a perfect absorber with that gap, a film's efficiency would be 3.2%. With so indirect a gap a real film also absorbs with a phonon's help, as silicon does, and could be far more efficient."]}, "run_times": {"this_property": ["HSE06 single point with band energies (8 atoms, 48 k-points, bands at 3 k-points): 14 s on 16 vCPUs (Intel Xeon).", "r²SCAN+rVV10 single point with independent-particle optics (8 atoms, 96 k-points, 48-point k-mesh for the optics, 77 bands, k·p interpolation between the k-points): 24 s on 4 vCPUs (AMD EPYC).", "r²SCAN+rVV10 single point with independent-particle optics (8 atoms, 96 k-points, 1 k-point for the optics, 20 empty bands): 17 s on 4 vCPUs (AMD EPYC).", "Together these used 6.5 vCPU-minutes."]}}